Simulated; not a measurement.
{"formula": "Hf4PtGa3", "space_group": "Pmm2", "property": "optical response and colour of a metal", "method": {"name": "r²SCAN", "program": "dft", "known_error": "In our tests on 21 metals, its reflectance near 633 nm missed the measured one by 4 percentage points in the median, but by 19 to 28 in copper, TiN and AuAl₂, and in an earlier test by 38 in VN."}, "notes": ["The spectrum is that of independent particles, without local fields or spin–orbit coupling. The free electrons' damping isn't calculated, but taken as 0.1 eV. The transitions between bands are smeared by 0.1 eV, and their lifetimes, which would smooth peaks and dips, are left out.", "A reflectance is a flat surface's at normal incidence, and the colour is that of its mirror reflection in daylight. They and ε are means over polarisations. The film is free-standing and has that mean ε, and the sunlight is AM1.5G. The sphere is far smaller than the wavelength, and a value for a range is a mean over photon energy.", "The lowest plasmon is taken as the first energy at which ε₁ rises through zero with an ε₂ under 2, or under 5 if that zero is sharp. The strongest peak of energy loss can lie far higher. Over 8 eV ε₁ often grazes zero, so the plasmon can be many eV wide, and another zero could have counted. Its energy hasn't been tested against measurement."], "structure": {"cell": {"a": 3.827, "b": 3.837, "c": 10.171}, "sites": [["Hf", "1a", 0, 0, 0], ["Hf", "1b", 0, 0.5, 0.2881], ["Hf", "1c", 0.5, 0, 0.494], ["Hf", "1d", 0.5, 0.5, 0.7801], ["Pt", "1a", 0, 0, 0.7346], ["Ga", "1b", 0, 0.5, 0.5579], ["Ga", "1c", 0.5, 0, 0.2216], ["Ga", "1d", 0.5, 0.5, 0.0616]], "relaxed_in": "r²SCAN", "starting_structure": "a calculated one from the Alexandria database"}, "values": {"unscreened_plasma_energy_of_free_electrons_eV": 3.26, "least_unscreened_plasma_energy_over_polarisations_eV": 1.95, "polarisation_of_plasmon_and_onset": "along b", "lowest_plasmon_eV": 15.43, "interband_onset_eV": null, "reflectance_percent": {"450 nm": 43, "550 nm": 49, "633 nm": 52, "650 nm": 52}, "permittivity_at_633_nm": {"ε1": -0.88, "ε2": 17}, "interband_ε2": {"0.5 eV": 58, "0.75 eV": 47, "1 eV": 53, "1.25 eV": 34, "1.5 eV": 22, "2 eV": 17, "3 eV": 11, "5 eV": 10}, "plasmonic_quality_−ε1/ε2_at_633_nm": 0.05, "colour_CIELAB": {"L*": 76, "a*": 1, "b*": 6, "C*": 6}, "sunlight_absorbed_by_an_opaque_piece_percent": 43, "daylight_through_a_10_nm_film_percent": 30, "width_of_hyperbolic_range_eV": 0.0, "absorption_of_a_small_sphere_in_water_um2_per_um3": {"400 to 700 nm": 18, "700 to 1350 nm": 5.4}, "mean_interband_ε2_from_800_to_2500_nm": 42}, "ground_state": {"method": "r²SCAN", "program": "dft", "energy_above_hull_meV_per_atom": 45, "magnetic_order": "none"}, "notes_on_the_results": {"notes": ["The free electrons' plasma energy is 3.26 eV (3.4 along a, 4.1 along b and 2.0 along c). The plasmon is given for light polarised along b, where the crystal conducts best. That polarisation's ε₁ first rises through zero at 0.78 eV, but with an ε₂ of 50 that is too damped to count as a plasmon. The lowest zero that is sharp, or has little loss, is the plasmon at 15.43 eV.", "For light polarised along b, the ε₂ of the transitions between bands is already over 1 at 0.3 eV, the lowest energy that is looked at, so no onset is given. A clear window, in which it stays under 1 just above the plasmon, is looked for only where the plasmon lies under 5 eV.", "At 633 nm, depending on the polarisation, it reflects 53% along a, 49% along b and 54% along c, a contrast of 5 points.", "The absorption of a small sphere of it in water has no strong, clear peak between 0.5 and 5 eV, but rises to 39 μm² per μm³ by 5 eV. The sphere's plasmon needs ε₁ near −3.5 and a small ε₂.", "From 5.55 eV to 6.60 eV, ε₁ is negative for one polarisation and positive for another, and that is the widest of several such stretches. But to count as hyperbolic it has to be larger in size than ε₂ in both, and no such range is 0.05 eV wide. Within that stretch it comes nearest at 5.88 eV, where ε is −0.17 + 9.2i along a, −1.6 + 9.7i along b and 2.3 + 11i along c."]}, "run_times": {"this_property": ["r²SCAN single point with independent-particle optics (8 atoms, 384 k-points, 192-point k-mesh for the optics, 151 bands, k·p interpolation between the k-points): 86 s on 4 vCPUs (AMD EPYC)."]}}